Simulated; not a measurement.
{"material": "amorphous Zn₅₄Hf₁₉In₁₆Ge₁₁ oxide", "family": "amorphous oxide semiconductors", "design": {"base": "Zn", "second": "In", "second_percent": 16, "third": "Ge", "third_percent": 11, "fourth": "Hf", "fourth_percent": 19}, "nominal_atomic_percent": {"Ge": 4.62, "Hf": 7.98, "In": 6.72, "O": 57.98, "Zn": 22.69}, "method": "The learned potential PET-MAD-S 1.6 cooled 6 melts of about 100 atoms (starting temperature 2500 to 4500 K) at 55 to 99 K/ps, with its pressure corrected to DFT's, to 45% of their starting temperature, and then to 300 K in a few ps. r²SCAN+rVV10 then relaxed each glass's atoms and volume at 0 K. Springs kept the hot anions from pairing. So fast a quench leaves more disorder than a real glass has, and the composition may really crystallise or unmix. VASP then calculated the cells in r²SCAN+rVV10 at one k-point, without spin. A cell counts as relaxed if no force is over 0.15 eV/Å. A learned potential proposes how the ions follow a strain or a field, and directions in which it slides are pinned. That can leave one cell's modulus a fifth too high. The moduli are Voigt's averages, an upper bound. Neighbours are counted within 1.32 times the cation's usual distance to its three nearest anions, and their means are over the cations. The mean bond length averages each kind of bond's median. The formation energy is from the elements' crystals and molecules, whose runs had their own cutoff and k-meshes, with no correction. The electrons' responses are plain r²SCAN's. ε∞ is from our DFT code, by perturbation theory on a 3×3×3 mesh, with the cells as VASP had relaxed them. The ions' part of κ is VASP's, with Born charges from a finite field at one k-point. The spectrum is VASP's, of independent electrons on a 3×3×3 mesh, with the empty bands raised by HSE06's shift. Tauc's line is fitted where α is 30,000 to 200,000 per cm, and no gap is given where it ends well below the cells' lowest transitions. The index is at 633 nm, from our DFT code's ε∞, with that spectrum's dispersion.", "check_against_measurements": {"summary": "Against measurements on dense films and bulk glasses of oxides and oxynitrides, this method's mean error, and its root-mean-square error in a change, were: density 1% low and 5% (45 cases); Young's modulus 18% low and 21% (29 cases); index 1% high and 3% (34 cases); dielectric constant κ 3% low and 37% (76 cases); Tauc gap 13% low and 23% (31 cases, and 1 with no value). Over amorphous materials of all sorts, they were 1% high and 2% for 50 bond lengths, and 1% high and 13% for 53 coordination numbers. No formation energy or thermal conductivity was compared. Those cases had ε∞ from VASP's finite field at one k-point, so the index and κ with our DFT code's ε∞ haven't been compared with measurements.", "properties": {"density": {"bar": "met", "least_change_taken_as_resolved": "12%"}, "Young's modulus": {"bar": "missed, with an error in a change of 21% (23% among films), against a bar of 11% and 64% for predicting no change", "least_change_taken_as_resolved": "26%"}, "refractive index": {"bar": "missed, with an error in a change of 4.1% among films, against a bar of 3.5% and 19% for predicting no change", "least_change_taken_as_resolved": "7%"}, "dielectric constant κ": {"bar": "missed, with an error in a change of 37% (45% among films), against a bar of 15% and 90% for predicting no change", "least_change_taken_as_resolved": "57%"}, "mean bond length": {"bar": "missed, with an error in a change of 2.7% among films, against a bar of 2% and 22% for predicting no change", "least_change_taken_as_resolved": "4%"}, "mean coordination number": {"bar": "missed, with an error in a change of 13% (15% among films), against a bar of 10% and 69% for predicting no change", "least_change_taken_as_resolved": "17%"}}}, "density_g_per_cm3": {"mean": 6.568, "standard_error": 0.079, "cells": 6}, "youngs_modulus_gpa": {"mean": 94.175, "standard_error": 2.796, "cells": 6}, "refractive_index": {"mean": 2.041, "standard_error": 0.01, "cells": 4}, "static_dielectric_constant": {"mean": 15.42, "standard_error": 0.45, "cells": 4}, "mean_coordination": {"mean": 4.873, "standard_error": 0.062, "cells": 6}, "mean_bond_length_angstrom": {"mean": 2.029, "standard_error": 0.006, "cells": 6}, "formation_energy_ev_per_atom": {"mean": -2.123, "standard_error": 0.006, "cells": 6}, "reuss_lower_bound_on_youngs_modulus_gpa": 60.567, "neighbours": {"Ge": {"O": {"number": 4.536, "median_distance_angstrom": 1.79}}, "Hf": {"O": {"number": 6.104, "median_distance_angstrom": 2.101}}, "In": {"O": {"number": 5.45, "median_distance_angstrom": 2.15}}, "O": {"Ge": {"number": 0.365, "median_distance_angstrom": 1.79}, "Hf": {"number": 0.842, "median_distance_angstrom": 2.101}, "In": {"number": 0.626, "median_distance_angstrom": 2.15}, "Zn": {"number": 1.695, "median_distance_angstrom": 1.999}}, "Zn": {"O": {"number": 4.338, "median_distance_angstrom": 1.999}}}, "notes_on_the_results": {"remarks": ["HSE06's highest filled and lowest empty levels at Γ, which may be a defect's, lie 3.08, 2.99, 2.93, 2.81 eV apart in the cells. It puts the six levels on each side of the gap 1.23 eV further apart, on average, than r²SCAN does.", "No Tauc gap is given, since the fitted line ends below the cells' lowest transitions.", "The cells' own indices are 2.013, 2.055, 2.053, 2.042, and those cells' mean density is 6.470 g/cm³."]}, "run_times": ["r²SCAN response to a field in our DFT code, 4 runs (98 to 102 atoms): 32 to 39 s each on one H100."]}